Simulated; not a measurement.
{"formula": "Ba5V3O12F", "space_group": "P6_3/m", "property": "band gap under pressure", "method": {"name": "r²SCAN, from cells of slightly less and more volume with the shape and atoms relaxed, at 0 K", "program": "dft", "known_error": "In our tests of r²SCAN on nine mostly stiff crystals without moments, the gap's dE/d ln V was on average 1.0 eV from the measured one and its dE/dP 7 meV per GPa, though a soft crystal's error per GPa can be many times that."}, "notes": ["The remaining notes are on the crystal's structure and ground state.", "In our tests on thirteen oxides of pentavalent V, the gap in r²SCAN was from 13% narrower than the measured one to 30% wider, and more often wider."], "caution": "Some of these results are doubtful; see the notes after them.", "values": {"gap_slope_with_pressure_meV_per_GPa": 10.3, "gap_slope_with_log_volume_eV": -0.67, "least_direct_gap_slope_with_log_volume_eV": -0.91, "hydrostatic_bulk_modulus_GPa": 65.6}, "structure": {"cell": {"a": 10.448, "c": 7.871}, "sites": [["Ba", "4f", "1/3", "2/3", 0.0006], ["Ba", "6h", 0.0151, 0.2552, 0.25], ["V", "6h", 0.4015, 0.3677, 0.25], ["O", "6h", 0.1549, 0.6739, 0.25], ["O", "6h", 0.5339, 0.1249, 0.25], ["O", "12i", 0.0918, 0.3466, 0.5765], ["F", "2a", 0, 0, 0.25]], "relaxed_in": "r²SCAN", "starting_structure": "a calculated one from the Materials Cloud three-dimensional crystals database, as copied in the data set Massive Atomic Diversity"}, "ground_state": {"method": "r²SCAN", "program": "dft", "energy_above_hull_meV_per_atom": 0, "band_gap_eV": 4.45, "magnetic_order": "none"}, "notes_on_the_results": {"notes": ["With 2% less and more volume (steps of 0.02 in ln V), and the shape and atoms relaxed, the pressure changes by +1.38 and −1.24 GPa, which is a bulk modulus of 65.6 GPa. Each 1% of volume changes a by 0.36% and c by 0.28%.", "The r²SCAN gap changes by +14 meV when squeezed and by −13 meV when stretched, so dE/d ln V is −0.67 eV and dE/dP is 10.3 meV per GPa.", "The least direct gap changes by +18 meV when squeezed and by −18 meV when stretched, so its dE/d ln V is −0.91 eV and its dE/dP is 13.8 meV per GPa.", "A slope of under 1 eV in the volume is within the method's error, so even its sign is unsure."]}, "run_times": {"this_property": ["r²SCAN relaxation in a fixed cell, 5 runs (42 atoms, 80 k-points): from 18 s (1 step) to 47 s (6 steps) on 16 vCPUs (AMD EPYC), summing to 2.5 min.", "r²SCAN single point with band energies, 3 runs (42 atoms, 3×3×3 k-mesh, bands at 23 k-points): 17 to 28 s each on 16 vCPUs (AMD EPYC), summing to 69 s.", "Together these used 59 vCPU-minutes."]}}